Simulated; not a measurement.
{"formula": "ZnRh2Se4", "space_group": "Fd-3m", "property": "point defect", "of": {"defect": "Rh on Zn's site"}, "method": {"name": "r²SCAN supercell at one k-point, searched from several starting structures in PBEsol, corrected for its size, and set against HSE06's band edges", "program": "VASP 6.6.1, with our DFT code for the band edges and the permittivity, and pydefect 0.10.1 for the correction"}, "notes": ["Each charge's spin was chosen at a k-point that splits degenerate levels, and in PBEsol unless another came close there, so a higher one may be the true one. Only the nearest neighbours are listed, so longer bonds may be left out."], "caution": "Some of these results are doubtful; see the notes after them.", "values": {"host_band_gap_eV": 1.33, "stable_charges": null, "transition_levels": [{"charges": "+2/+1", "above_valence_band_eV": null, "below_conduction_band_eV": null}, {"charges": "+1/0", "above_valence_band_eV": null, "below_conduction_band_eV": null}, {"charges": "0/-1", "above_valence_band_eV": 0.9, "below_conduction_band_eV": 0.43}], "formation_energy_with_fermi_level_at_valence_band_top_eV": {"+2": null, "+1": null, "0": 0.63, "-1": 1.53, "-2": 2.95, "-3": 4.62}, "formation_energy_with_fermi_level_in_mid_gap_eV": 0.63, "growth_for_these_energies": {"favours_the_defect": "most", "chemical_potentials_from_elements_at_0_K_eV": {"Rh": -0.14, "Zn": -0.94}, "in_equilibrium_with": ["solid Rh₂Se₃ from the Materials Project", "solid ZnSe from the Materials Project", "solid Rh₃Se₄ (structure by analogy)"]}, "opposite_growth": {"chemical_potentials_from_elements_at_0_K_eV": {"Rh": -0.47, "Zn": -1.16}, "in_equilibrium_with": ["solid Rh₂Se₃ from the Materials Project", "solid ZnSe from the Materials Project", "solid RhSe₂ from the Materials Project"], "adds_to_formation_energy_eV": 0.11}, "unpaired_electrons": {"+2": 1, "+1": null, "0": null, "-1": 2}}, "structure": {"origin_choice": 2, "cell": {"a": 10.454}, "sites": [["Zn", "8a", 0.125, 0.125, 0.125], ["Rh", "16d", 0.5, 0.5, 0.5], ["Se", "32e", 0.2623, 0.2623, 0.2623]], "relaxed_in": "r²SCAN", "starting_structure": "a calculated one, made by putting other elements into a structure from the Materials Project or the Crystallography Open Database and relaxing it with the learned potential PET-OMat"}, "ground_state": {"method": "r²SCAN", "program": "our DFT code", "energy_above_hull_meV_per_atom": 5, "magnetic_order": "none"}, "notes_on_the_results": {"notes": ["Charges from +3 to −3 were calculated, in a supercell of 56 atoms whose images lie 10.5 Å apart. There, at one mean-value k-point, away from Γ, VASP relaxed 25 defect structures with PBEsol, and then, with r²SCAN, the best at each charge that the defect held. A relaxation stops, often at its first step in the second functional, once it is predicted to gain under 4 meV more in the first or 8 meV in the second, and that gain is counted. One that runs out of steps may have up to 50 meV left. The size correction (after Kumagai and Oba) uses a static permittivity of 15.4.", "Aligned by the mean electrostatic potential, HSE06's valence-band top lies 0.40 eV below r²SCAN's, and its conduction-band bottom 0.28 eV above r²SCAN's, whose gap is 0.65 eV with the supercell's settings. Unless it is said below, a deep level stays put while those edges move, so its depth changes by that edge's shift.", "At a charge of +1, it has 4 Se at 2.41 Å, where Zn had 4 Se at 2.49 Å. At a charge of 0, with one unpaired electron and 50% of the atoms' spin on one Rh, it has 4 Se at 2.41 to 2.44 Å, where Zn had 4 Se at 2.49 Å. At a charge of +2, with one unpaired electron and 42% of the atoms' spin on one Rh, it has 4 Se at 2.42 Å, where Zn had 4 Se at 2.49 Å. At a charge of −1, with two unpaired electrons and 50% of the atoms' spin on one Rh, it has 4 Se at 2.44 Å, where Zn had 4 Se at 2.49 Å.", "These energies put the crystal 5 meV per atom above its competing phases of other formulas, which is within the functional's error, so it is taken as level with them, which narrows the chemical potentials' range or fixes them.", "The following capture's numbers are only for information, and aren't settled, since the energy of one of its two charges isn't. At a charge of +1 the defect can capture an electron from the conduction-band bottom, which frees 0.69 eV. The atoms then move, by 1.3 amu^½ Å in mass-weighted distance, and give 0.06 eV to phonons, so the emission peaks at 0.64 eV. They relax too little within the cell for the phonons' energy to be told from noise, but by a classical estimate the band is 0.13 eV wide at half its height at 300 K. As it came, that energy is 20 meV, for a Huang–Rhys factor of 2.8, which is only for information. The two states' parabolas cross 1.8 eV up, which is the classical barrier to capture without light. Any error in HSE06's gap passes into these energies. This isn't the light of a transition within Rh's own d or f shells, which wasn't calculated. With so little relaxation the barrier can't be told from noise either. In our tests in GaN, this method's emission peaks were 0.15 to 0.9 eV too low.", "Where Rh has a partly filled d or f shell, its levels are less sure, since r²SCAN misplaces such a shell. The spin isn't settled, since with two unpaired electrons the charge of +1 lies only about 0.08 eV higher than with none; and with three unpaired electrons the charge of 0 lies only about 0.01 eV higher than with one. Not every starting structure settled in the search for a distortion that traps an electron at a charge of +1, so a lower state at a charge of 0 may have been missed.", "This method gives each carrier all of its band edge's move from r²SCAN to HSE06, or none of it, though a carrier may really take a part. Carriers that several atoms near the defect share are given none, which may leave the calculated state too low at a charge of +3, +2 and +1. Carriers in a wide orbital are given all of it, which raises the calculated state by 0.8 eV at a charge of +3, and may be too much. So the energy at a charge of +3, +2 or +1 turns on that, and isn't settled. That leaves the list of stable charges and the levels (+2/+1) and (+1/0) unsettled.", "These numbers aren't settled, and are only for information. The charges that came out stable are +2, +1, 0 and −1. With the Fermi level at the valence-band top, the formation energy came out at 0.51 eV at a charge of +3, −0.27 eV at +2 and −0.01 eV at +1. Counted from the valence-band top, the runs put the level (+2/+1) at 0.25 eV and the level (+1/0) at 0.64 eV.", "The remaining notes are on the crystal's structure and ground state.", "At its size, the gap in r²SCAN is typically 20 to 40% too narrow, by our tests, and can be under half the real one."], "on_the_method": {"known_error": "This sort of defect wasn't checked systematically, but donors' levels deeper than 0.1 eV were 0.4 eV from measured ones on average, and anion vacancies' 0.6 eV; formation energies were 0.5 eV off for Schottky and Frenkel pairs, nearly all in halides, and a like calculation of neutral oxygen vacancies was 0.8 eV off."}}, "run_times": {"this_property": ["Our DFT code, r²SCAN single point (14 atoms, 3×3×3 k-mesh): 6 s on 4 vCPUs (AMD EPYC).", "Our DFT code, HSE06 single point with band energies (14 atoms, 4×4×4 k-mesh, bands at 3 k-points): 89 s on 16 vCPUs (AMD EPYC).", "Our DFT code, r²SCAN single point with band energies (14 atoms, 4×4×4 k-mesh, bands at 4 k-points): 9 s on 4 vCPUs (Intel Xeon).", "Our DFT code, r²SCAN DFPT Γ-point phonons, permittivity and Born charges with their ground state (14 atoms, 5×5×5 k-mesh, further k-points of its own for the field's response): 72 s on 16 vCPUs (AMD EPYC).", "pydefect, finite-size charge corrections, 30 runs: 2 to 3 s each on 4 vCPUs (AMD EPYC), summing to 61 s.", "Its runs, timed or not, include those on the perfect crystal, and any on an element, but not those behind its hull of competing phases."]}}